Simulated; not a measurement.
{"formula": "Tl3SiTe3", "space_group": "P-1", "property": "electric field gradients and quadrupole couplings", "method": {"name": "r²SCAN+rVV10", "program": "dft", "known_error": "In our tests on 74 crystals, 83 quadrupole couplings of various elements lay typically 10% from the measured ones, and within 25% four times in five, though small ones can be far off."}, "notes": ["The gradients are for atoms at rest. Vzz is the tensor's principal value of largest size. A site's number counts its element's sites in the structure's order.", "Spin–orbit coupling is left out, which can move the gradients at and beside Tl and Te. In our tests it moved some heavy elements' by next to nothing, and Bi's in Bi₂Se₃ by over half.", "The remaining notes are on the crystal's structure and ground state.", "Without spin–orbit coupling, a narrow gap in r²SCAN+rVV10 of a compound of Sb, Te, Hg or Tl can be too wide as well as too narrow.", "With spin–orbit coupling a gap in r²SCAN+rVV10 is usually too narrow, so it needn't be nearer the real one than the gap without."], "caution": "Some of these results are doubtful; see the notes after them.", "structure": {"cell": {"a": 9.419, "b": 9.668, "c": 10.489, "alpha": 89.21, "beta": 83.99, "gamma": 79.21}, "sites": [["Tl", "2i", 0.0121, 0.3829, 0.358], ["Tl", "2i", 0.1429, 0.2198, 0.9156], ["Tl", "2i", 0.1797, 0.7124, 0.2364], ["Tl", "2i", 0.3064, 0.8516, 0.8408], ["Tl", "2i", 0.4039, 0.038, 0.3554], ["Tl", "2i", 0.4037, 0.4344, 0.6533], ["Si", "2i", 0.0759, 0.9816, 0.5823], ["Si", "2i", 0.4118, 0.4287, 0.0125], ["Te", "2i", 0.0786, 0.0693, 0.2189], ["Te", "2i", 0.1846, 0.2001, 0.5941], ["Te", "2i", 0.1897, 0.5581, 0.9177], ["Te", "2i", 0.2777, 0.7738, 0.5245], ["Te", "2i", 0.37, 0.3798, 0.248], ["Te", "2i", 0.4947, 0.7973, 0.1081]], "relaxed_in": "r²SCAN+rVV10", "starting_structure": "a calculated one from the Materials Project"}, "values": {"sites": {"Tl1": {"Vzz_1e21_V_per_m2": -5.08, "asymmetry": 0.9}, "Tl2": {"Vzz_1e21_V_per_m2": -5.74, "asymmetry": 0.33}, "Tl3": {"Vzz_1e21_V_per_m2": -3.27, "asymmetry": 0.89}, "Tl4": {"Vzz_1e21_V_per_m2": 6.65, "asymmetry": 0.58}, "Tl5": {"Vzz_1e21_V_per_m2": 8.29, "asymmetry": 0.59}, "Tl6": {"Vzz_1e21_V_per_m2": -7.07, "asymmetry": 0.44}, "Si1": {"Vzz_1e21_V_per_m2": -2.82, "asymmetry": 0.15, "Vzz_axis": "towards a neighbouring Si"}, "Si2": {"Vzz_1e21_V_per_m2": -2.75, "asymmetry": 0.04, "Vzz_axis": "towards a neighbouring Si"}, "Te1": {"Vzz_1e21_V_per_m2": 36.3, "asymmetry": 0.12}, "Te2": {"Vzz_1e21_V_per_m2": 36.0, "asymmetry": 0.3}, "Te3": {"Vzz_1e21_V_per_m2": 34.1, "asymmetry": 0.22}, "Te4": {"Vzz_1e21_V_per_m2": 36.3, "asymmetry": 0.18}, "Te5": {"Vzz_1e21_V_per_m2": 35.3, "asymmetry": 0.05}, "Te6": {"Vzz_1e21_V_per_m2": 35.7, "asymmetry": 0.26}}}, "ground_state": {"method": "r²SCAN+rVV10", "program": "dft", "energy_above_hull_meV_per_atom": 0, "magnetic_order": "none"}, "notes_on_the_results": {"notes": ["By Löwdin's projections, Si1's p orbital along the axis of Vzz holds 0.92 electrons, and the two across it 0.82 each on average; Si2's p orbital along the axis of Vzz holds 0.92 electrons, and the two across it 0.82 each on average. These counts move charge from anions to cations, so they compare only between sites with like neighbours, and to about 0.03 electron. In our tests an imbalance of under 0.2 electron followed the gradient poorly.", "We haven't compared a gradient at Tl1, Tl2, Tl3, Tl4, Tl5 and Tl6 with measurement, so the known error doesn't cover it.", "Where the asymmetry is near 1, Vzz's sign and axis say little.", "The remaining notes are on the crystal's structure and ground state.", "The ground state's band edges weren't searched for again with spin–orbit coupling, so its gap with that may be too wide."]}, "run_times": {"this_property": ["r²SCAN+rVV10 single point with electric field gradients (28 atoms, 48 k-points): 47 s on 16 vCPUs (Intel Xeon).", "r²SCAN+rVV10 single point (28 atoms, 48 k-points): 96 s on 16 vCPUs (Intel Xeon).", "Together these used 38 vCPU-minutes."]}}